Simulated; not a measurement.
{"formula": "MnInSnCl5", "space_group": "C2/c", "property": "effective masses", "method": {"name": "r²SCAN+U+rVV10 without spin–orbit coupling or phonons, as the bare bands' conductivity masses, averaged over each edge's carriers at 300 K", "program": "The DFT code and BoltzTraP2 26.3.1", "known_error": "We have no test on magnets, whose masses depend strongly on the functional and the U."}, "notes": ["A carrier's mass is the harmonic mean over directions.", "The distance to the next band is the least at one k-point, among the states within 0.1 eV of the edge.", "Spin–orbit coupling on its heavy atoms can change the masses markedly.", "The moments are held in their order, which a real crystal may have lost at 300 K. Another order, even of nearly the same energy, can halve or double a heavy mass.", "These masses can depend strongly on the U, and with the same U two codes differed by a quarter in one of our tests. Real carriers in such a crystal may hop as small polarons, which are left out.", "Coordinates of k are in the reciprocal axes of the conventional cell.", "The remaining notes are on the crystal's structure and ground state.", "In our tests on five chlorides and bromides, the gap in r²SCAN with a U was up to 1.5 eV too narrow.", "r²SCAN+U+rVV10 can choose the wrong magnetic order, or give one to a crystal that really has none."], "structure": {"cell": {"a": 8.862, "b": 12.23, "c": 9.625, "beta": 112.7}, "sites": [["Mn", "4e", 0, 0.3196, 0.25], ["In", "4e", 0, 0.6528, 0.25], ["Sn", "4a", 0, 0, 0], ["Cl", "4e", 0, 0.8922, 0.25], ["Cl", "8f", 0.131, 0.2089, 0.1274], ["Cl", "8f", 0.178, 0.4252, 0.4558]], "relaxed_in": "r²SCAN+U+rVV10 (U = 1.7 eV on Mn)", "starting_structure": "a calculated one from the Alexandria database"}, "values": {"electron_mass_mₑ": 1.1, "electron_masses_by_direction_mₑ": {"along b": 0.79, "at 6° from [101]": 1.0, "at 11° from [10−1]": 2.1}, "electron_density_of_states_mass_mₑ": 1.8, "effective_density_of_conduction_states_at_300_K_per_cm3": 6.3e+19, "conduction_bottom_at": "zone-boundary point k = (0.5, 0.5, −0.5)", "distance_to_the_next_conduction_band_of_its_spin_eV": 0.13, "hole_mass_mₑ": 2.6, "hole_masses_by_direction_mₑ": {"at 15° from c": 1.3, "along b": 4.3, "at 15° from the normal to the bc plane": 6.6}, "hole_density_of_states_mass_mₑ": 3.9, "effective_density_of_valence_states_at_300_K_per_cm3": 1.9e+20, "valence_top_at": "near k = (0.19, 1, 0.09)", "distance_to_the_next_valence_band_of_its_spin_eV": 0.06}, "ground_state": {"method": "r²SCAN+U+rVV10", "program": "dft", "energy_above_hull_meV_per_atom": 107, "magnetic_order": "antiferromagnetic"}, "run_times": {"this_property": ["r²SCAN+U+rVV10 single point with band energies, 6 runs (16 atoms, 84 k-points, spin-polarised): from 31 s (bands at 39 k-points) to 4.7 min (bands at 320 k-points) on 16 vCPUs, summing to 15 min.", "BoltzTraP2, band interpolation and Boltzmann transport (16 atoms, 12 bands, 534 irreducible k-points): 5 s on 4 vCPUs (Intel Xeon).", "Together these used 3.9 vCPU-hours."]}}